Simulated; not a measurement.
{"step": "Si• + NH₃ → Si–NH₂ + H", "site": "a dangling bond on Si, backed by two Si and one O", "place": "0.6 Å into the Si from interface 1, the upper (001) face of Si under SiO₂", "stack": "HfO₂/SiO₂ on Si(001)", "series": ["a molecule that passivates one dangling bond and frees an H atom (at H102, a dangling bond on Si, backed by two Si and one O) in a stack of HfO₂/SiO₂ on Si(001), by the molecule", "the step X• + NH₃ → X–NH₂ + H (X is the site's own atom), at the dangling bonds in a stack of HfO₂/SiO₂ on Si(001)", "X• + NH₃ → X–NH₂ + H (X is the site's own atom), at the dangling bond that H102 leaves in a stack of HfO₂/SiO₂ on Si(001), and in stacks of the same bonding, by the channel's share of Ge"], "model": "The clean cell has 289 atoms and is 10.9 × 10.9 Å in the plane. It repeats 16 Å of Si, 6 Å of amorphous SiO₂, 10 Å of amorphous HfO₂ and 6 Å of amorphous SiO₂, with no vacuum. The cell is a periodic stack of 16 Å of Si(001), at its own r²SCAN lattice in the plane, and 10 Å of amorphous HfO₂, of about 9.5 g/cm³, with 6 Å of amorphous SiO₂ between them on each side. The channel's two faces have 24 Si–O and 4 Si–H bonds, and 2 Si–Si between their own atoms. The film has just enough oxygen to close every shell. The learned potentials NEP89 and PET-MAD melted the film and cooled it over about 160 ps, with restraints that kept the faces' chosen bonds, the layers and a small dipole, and kept it from crystallising. It was chosen from several such quenches for a clean gap and a weak field in the channel, in r²SCAN. r²SCAN made and undid 24 defects in it, to let it settle, and relaxed its atoms and its period. A real interface has many local structures, and this is only one model.", "method": "Plane-wave PAW DFT in our DFT code, with waves that fade out about a cutoff of 510 eV and end at 561, the one k-point (¼, ¼, ¼) and 0.01 eV of Gaussian smearing. A model of springs sketched routes for this step, with its possible partners and the sides from which they meet. PET-MAD and another learned potential followed those, and proposed 8 routes. The meta-GGA r²SCAN took a single point at each one's top, and relaxed the ends of each, with all atoms free in a fixed lattice. It ran a climbing-image nudged elastic band of five inner images on 2 of them, and the one with about the lowest top is given, with a preference for the named bonds and for low ends. The screened hybrid HSE06 then relaxed that route's ends and band again. The values in the double range-separated hybrid HISS and the long-range corrected hybrid LC-ωPBE are single points on HSE06's structures. The values in r²SCAN+rVV10 and the GGA RPBE are single points on r²SCAN's structures. The periodic images of each stage's fitted dipole are removed by this study's own model of layered dielectrics. Every functional's start, top and end were solved with a search for lower electronic states. This is one step at one site of one model, and another mechanism can be lower. The energies have no vibrations, tunnelling or temperature.", "known_errors": "Against 10 measured activation energies of H₂'s reaction with dangling bonds and of the H's loss, with zero-point terms, HSE06 was 0.35 eV off on average (16% of their size). That missed our marks, but beat predicting no change between like cases. The others' mean misses were: HISS 0.36 eV (17%), r²SCAN 0.39 eV (18%). At the Si and Ge of a channel, its barriers counted from H₂ in the gas were on average 0.33 eV too low (21%), and its energies to free an H atom 0.48 eV too high (18%). Some of the measured barriers count from H₂ dissolved in the oxide, which could move that first error by 0.1 eV (6%) either way. Those are all in Si, SiGe, SiC or SiO₂, and no other material's, passivant's or step's energy was checked. In 162 cases drawn at random, a wider search from another seed found a top over 0.1 eV lower in r²SCAN for 11, by up to 1.05 eV (65% of its barrier). In 124 cases, VASP's r²SCAN barrier on the same structures differed by 0.01 eV on average (0.9%). A site alone was relaxed once from the clean stack's structure, with no search for lower forms. ", "notes": ["In HSE06 and r²SCAN the step between the relaxed ends differs from its name, as Si91–N290 is bonded at both ends.", "In HSE06 and r²SCAN the H that is given off ends bonded to Si92, and not as a free atom.", "In HSE06 and r²SCAN an atom over 5 Å away moves by over 0.4 Å between the ends, so the energies may include a change in the stack itself.", "In r²SCAN another route's end, with the products placed otherwise, lies 0.24 eV under this one's, so the barrier from there is that much higher.", "In HSE06, HISS, LC-ωPBE, r²SCAN, r²SCAN+rVV10 and RPBE the start has an electron in the stack's own bands, or on atoms further from the site. Its energy then may depend on this thin cell, so no barrier or reaction energy uses it."], "conventions": "The reaction energy is the end's less the start's. Each is this route's own local minimum, with the reactants or the products side by side, and their lowest form can lie well under it. Atoms keep their numbers in the clean stack, but for added ones and the site's own H, which follow those, and z runs across the layers. Each near atom is given in one periodic image, so a bond may cross the cell's edge. An IAO charge is an atom's charge in our DFT code's intrinsic atomic orbitals.", "bonds_in_HSE06": {"broken": ["Si84–Si92", "N290–H293"], "formed": ["Si92–H293"]}, "reverse_barrier_eV": {"HSE06": 0.86, "HISS": 1.07, "LC-ωPBE": 1.14, "r²SCAN": 0.86, "r²SCAN+rVV10": 0.86, "RPBE": 0.65}, "eV over the neutral dangling bond alone and NH₃ in the gas": {"top": {"HSE06": 0.69, "HISS": 0.76, "LC-ωPBE": 0.81, "r²SCAN": 0.4, "r²SCAN+rVV10": 0.14, "RPBE": 1.14}, "end": {"HSE06": -0.17, "HISS": -0.31, "LC-ωPBE": -0.33, "r²SCAN": -0.46, "r²SCAN+rVV10": -0.71, "RPBE": 0.49}}, "paths": {"HSE06": {"distance_along_it_angstrom": [0.0, 0.85, 1.62, 2.47, 3.2, 3.98, 4.13], "uncorrected_energy_eV": [0.0, 0.08, 1.31, 0.87, 0.55, 0.44, 0.44], "lengths_angstrom": {"Si84–Si92": [2.4, 2.43, 2.47, 2.83, 3.09, 3.15, 3.15], "Si91–N290": [1.89, 1.91, 1.78, 1.7, 1.71, 1.71, 1.71], "Si92–H293": [2.72, 2.6, 1.76, 1.5, 1.49, 1.48, 1.48], "N290–H293": [1.02, 1.02, 1.53, 2.27, 2.7, 3.02, 3.04]}}, "r²SCAN": {"distance_along_it_angstrom": [0.0, 0.88, 1.61, 2.31, 2.97, 3.5, 4.2], "uncorrected_energy_eV": [0.0, 0.09, 1.17, 0.86, 0.53, 0.37, 0.31], "lengths_angstrom": {"Si84–Si92": [2.4, 2.44, 2.47, 2.73, 3.03, 3.15, 3.16], "Si91–N290": [1.9, 1.92, 1.79, 1.71, 1.71, 1.71, 1.71], "Si92–H293": [2.7, 2.59, 1.78, 1.51, 1.49, 1.49, 1.48], "N290–H293": [1.02, 1.02, 1.49, 2.15, 2.54, 2.84, 3.04]}}}, "hydrogen's_vibrations_in_r²SCAN": {"moving_atoms_with_all_others_held": ["H293"], "harmonic_modes_per_cm": {"start": [1013, 1167, 3323], "top": ["729i", 801, 1076], "end": [530, 762, 2167]}, "zero_point_energy_to_add_eV": {"barrier": {"H": -0.225, "D": -0.159}, "reverse_barrier": {"H": -0.098, "D": -0.069}, "reaction_energy": {"H": -0.127, "D": -0.09}}}, "rates": {"about": "Estimates as (kT/h) exp(−barrier/kT), with any zero-point term above, and with no entropy or tunnelling. They are for atoms that already lie as at that end, so the supply of a reactant isn't in them. A barrier under 0.15 eV has none, nor has a path with no top between its ends, or an end that is held or that lies over a dip. The isotope ratio is from the harmonic partition functions of the modes above. An error of 0.1 eV is a factor of 18 at 125 °C, and of 6 at 400 °C.", "reverse at 125 °C": {"log10_per_second": {"HSE06": 3.3, "HISS": 0.6, "LC-ωPBE": -0.3, "r²SCAN": 3.3, "r²SCAN+rVV10": 3.3, "RPBE": 5.9}, "spread_in_decades": 6.2, "rate_over_that_with_D_for_every_moving_H": 2.6}, "reverse at 400 °C": {"log10_per_second": {"HSE06": 7.4, "HISS": 5.9, "LC-ωPBE": 5.3, "r²SCAN": 7.4, "r²SCAN+rVV10": 7.4, "RPBE": 9.0}, "spread_in_decades": 3.7, "rate_over_that_with_D_for_every_moving_H": 1.9}}, "electrons_in_HSE06": {"gap of Si, eV": 1.13, "start": {"iao_charges": {"N290": -0.68, "H291": 0.34, "H292": 0.34, "H293": 0.34, "Si91": 0.86}, "hirshfeld_spins": {"Si91": 0.03, "Si92": 0.03, "Si73": 0.03, "Si80": 0.03}}, "top": {"iao_charges": {"N290": -0.77, "H291": 0.31, "H292": 0.32, "H293": 0.06, "Si91": 0.92}, "hirshfeld_spins": {"Si92": 0.17, "Si84": 0.16, "H293": 0.16, "N290": 0.14}, "localised orbitals over the valence edge of Si": [{"eV": 0.38, "spin": "up", "filling": 1.0, "largest_shares": {"H293": 0.17, "Si84": 0.17, "Si92": 0.1, "N290": 0.09}}]}, "end": {"iao_charges": {"N290": -0.92, "H291": 0.31, "H292": 0.3, "H293": -0.11, "Si91": 0.95}, "hirshfeld_spins": {"Si84": 0.45, "Si92": 0.07}, "localised orbitals over the valence edge of Si": [{"eV": 0.23, "spin": "up", "filling": 1.0, "largest_shares": {"Si84": 0.28, "H293": 0.05, "Si71": 0.05, "Si79": 0.04}}]}}, "ends_in_HSE06": {"start": [{"atom": "N290", "bonds_angstrom": {"H293": 1.019, "H292": 1.021, "H291": 1.021, "Si91": 1.889}, "bond_angles_degrees": [107.1, 107.2, 108.8, 109.9, 110.7, 112.9]}, {"atom": "H291", "bonds_angstrom": {"N290": 1.021}}, {"atom": "H292", "bonds_angstrom": {"N290": 1.021}}, {"atom": "H293", "bonds_angstrom": {"N290": 1.019}}, {"atom": "Si91", "bonds_angstrom": {"O97": 1.646, "N290": 1.889, "Si81": 2.286, "Si88": 2.303}, "bond_angles_degrees": [97.6, 106.1, 108.5, 110.5, 111.7, 121.0]}], "end": [{"atom": "N290", "bonds_angstrom": {"H292": 1.006, "H291": 1.008, "Si91": 1.708}, "bond_angles_degrees": [110.7, 118.7, 124.0]}, {"atom": "H291", "bonds_angstrom": {"N290": 1.008}}, {"atom": "H292", "bonds_angstrom": {"N290": 1.006}}, {"atom": "H293", "bonds_angstrom": {"Si92": 1.482}}, {"atom": "Si91", "bonds_angstrom": {"O97": 1.677, "N290": 1.708, "Si81": 2.308, "Si88": 2.313}, "bond_angles_degrees": [101.0, 105.5, 106.3, 106.8, 115.5, 122.4]}]}, "near_atoms_in_HSE06_angstrom": {"start": {"H293": [-0.64, -0.3, 0.26], "N290": [-1.01, -1.17, 0.62], "Si92": [1.08, 1.74, -0.24], "H291": [-0.21, -1.8, 0.77], "H292": [-1.44, -0.97, 1.53], "O103": [0.24, 1.56, 1.22], "Si84": [2.04, -0.15, -1.38], "Si91": [-2.21, -1.96, -0.61], "Si275": [-0.94, 2.3, 2.08], "O205": [-1.88, 1.17, 2.76], "O106": [2.88, -1.7, 1.29], "Si81": [-0.67, -3.1, -1.85], "Si88": [-3.42, -0.22, -1.52], "Si95": [3.63, -1.31, -0.12], "O101": [0.7, -3.66, 0.97], "O129": [-3.0, -1.14, 2.58], "Si93": [2.88, 3.34, -0.21], "O272": [-1.16, -3.08, 2.73], "O97": [-3.21, -2.98, 0.21], "Si175": [-3.33, 0.45, 2.79], "Si119": [0.34, -3.72, 2.55], "O107": [-4.22, 1.0, 1.54], "O236": [1.6, -2.9, 3.2], "Si90": [0.37, -4.55, -0.38], "O99": [4.83, -0.32, 0.37], "Si217": [-2.63, -2.58, 3.28], "Si80": [-4.78, -1.62, -2.87], "Si94": [-4.36, -4.1, -0.26]}, "top, those over 0.1 Å from the start": {"H293": [0.0, 0.0, 0.0], "N290": [-0.89, -1.1, 0.56], "Si92": [0.92, 1.5, -0.13], "H291": [-0.13, -1.72, 0.83], "H292": [-1.21, -0.62, 1.4], "O103": [0.33, 1.84, 1.43], "Si84": [2.09, -0.21, -1.47], "Si91": [-2.1, -1.92, -0.47], "Si275": [-0.99, 2.38, 2.19], "Si93": [2.81, 3.15, -0.18]}, "end, those over 0.1 Å from the start": {"H293": [1.65, 0.49, 0.48], "N290": [-0.95, -1.08, 0.54], "Si92": [1.11, 1.84, 0.22], "H291": [-0.05, -1.5, 0.72], "H292": [-1.2, -0.46, 1.29], "O103": [0.27, 2.12, 1.61], "Si84": [2.19, -0.43, -1.69], "Si91": [-2.08, -1.93, -0.42], "Si275": [-1.14, 2.51, 2.29], "Si88": [-3.38, -0.35, -1.49], "Si95": [3.65, -1.43, -0.17], "O101": [0.76, -3.78, 0.97], "Si93": [2.98, 3.34, -0.13], "O97": [-3.14, -3.06, 0.23], "Si94": [-4.28, -4.17, -0.22]}}, "other_routes_in_r²SCAN": ["Its top lies 0.05 eV under the given one's, and in it Si91–N290 doesn't change as named.", "Its end relaxed to quite another structure."], "run_times": ["r²SCAN relaxation in our DFT code (289 atoms): 156 s on 16 vCPUs (AMD EPYC).", "r²SCAN single point with a search for lower states in our DFT code, 5 runs (288 to 292 atoms): 170 to 1,298 s each on 32 vCPUs (AMD EPYC, AMD EPYC 9755, Intel Xeon).", "sketches of the reaction's routes from a model of springs: 4 s on 2 vCPUs (AMD EPYC).", "searches for saddles and their ends with a learned potential, and not DFT (292 atoms): 122 s on one shared H100.", "r²SCAN single point in our DFT code, 8 runs (292 atoms): 168 to 310 s each on 16 vCPUs (AMD EPYC, Intel Xeon, Intel Xeon 6975P-C).", "r²SCAN relaxation of a reaction's end in our DFT code, 17 runs (288 to 292 atoms): 282 to 1,855 s each on 16 vCPUs (AMD EPYC, AMD EPYC 9755, Intel Xeon, Intel Xeon 6975P-C).", "search of the reaction's routes with the learned potential PET-MAD (292 atoms): 988 s on 16 vCPUs (AMD EPYC).", "r²SCAN elastic band in our DFT code, 2 runs (292 atoms): 3,291 to 4,102 s each on 32 vCPUs (Intel Xeon).", "HSE06 relaxation in our DFT code (289 atoms): 481 s on 32 vCPUs (AMD EPYC).", "HSE06 single point with a search for lower states in our DFT code, 4 runs (289 to 292 atoms): 64 to 101 s each on one H100.", "HSE06 relaxation of a reaction's end in our DFT code, 2 runs (288 to 292 atoms): 854 to 2,049 s each on 32 vCPUs (AMD EPYC, Intel Xeon).", "HSE06 relaxation of a reaction's end in our DFT code (292 atoms): 48 s on one H100.", "HSE06 elastic band in our DFT code (292 atoms): 450 s on one H100.", "HSE06 single point with a search for lower states in our DFT code (288 atoms): 57 s on one H200.", "HISS single point with a search for lower states in our DFT code, 3 runs (292 atoms): 80 to 119 s each on one H100.", "HISS single point with a search for lower states in our DFT code, 2 runs (288 to 289 atoms): 100 to 103 s each on one H200.", "RPBE single point with a search for lower states in our DFT code, 5 runs (288 to 292 atoms): 114 to 597 s each on 32 vCPUs (AMD EPYC, AMD EPYC 9755).", "r²SCAN+rVV10 single point with a search for lower states in our DFT code, 5 runs (288 to 292 atoms): 104 to 646 s each on 32 vCPUs (AMD EPYC, AMD EPYC 9755, Intel Xeon).", "LC-ωPBE single point with a search for lower states in our DFT code, 3 runs (292 atoms): 163 to 351 s each on one H100.", "LC-ωPBE single point with a search for lower states in our DFT code, 2 runs (288 to 289 atoms): 132 to 148 s each on one H200.", "r²SCAN displacements of hydrogen in our DFT code, 3 runs (292 atoms): 963 to 1,702 s each on 16 vCPUs (Intel Xeon)."]}